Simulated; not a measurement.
{"formula": "Pb2Cu(OH)2Cl3", "space_group": "I4_1/acd", "property": "orbital make-up of the electronic states", "method": {"name": "r²SCAN+rVV10, with Löwdin's projections of the states", "program": "our DFT code", "known_error": "In our tests on 61 crystals, our DFT code and VASP agreed within 0.05 eV on a centre and 1 point on a share nine times in ten, but another choice of orbitals often changes a share by 10 to 60% of itself, and typically moves a centre by 0.1 eV, or by 0.3 for an early metal's d and 0.7 for a metal's p."}, "notes": ["Our DFT code projects the states on free atoms' orbitals, made orthogonal by Löwdin's method, and our own script averages over energy, so counts and shares are approximate.", "A shell's centre is the mean energy of the middle 80% of its filled states, over all its element's atoms, and its marks are the means around their 10% and 90% points. Its count includes its share of the bonds, so a formally empty shell has one too.", "What a shell has below the lowest energy that is counted, as in the 2s bands of N, O and F, is left out, so its count can be short.", "Energies are from the valence-band top, and states are counted down to −12 eV, or −17 for Pb 6s. A shell may have gaps between its marks, so its centre is a mean and needn't be a level. Weight in a distant band can pull a mark far out, and the centre too.", "The shares of the highest filled and the lowest empty state are means over any states that are degenerate with them. Those within 0.3 eV can differ, since a flatter band nearby can outweigh that state.", "The rest of the states lies in shells that aren't named, such as most elements' outer s, or in no orbital, as between the atoms. Most metals' empty p shells aren't projected on, so their neighbours' counts and shares take in part of that weight.", "These states are calculated without spin–orbit coupling, which would split Pb 6p.", "The remaining notes are on the crystal's structure and ground state.", "r²SCAN binds monovalent Cu in halides too weakly against divalent Cu and the metal, by 0.3 to 0.5 eV for each Cu atom in our tests against measurement. So it makes the real CuCl, CuBr and CuI unstable, and halides with less Cu too stable.", "r²SCAN+rVV10 puts Cu's and Ag's filled d levels too high, so such a compound's gap is typically 1 to 2 eV too narrow, and can close.", "With spin–orbit coupling a gap in r²SCAN+rVV10 is usually too narrow, so it needn't be nearer the real one than the gap without."], "caution": "The crystal's structure or ground state is in some doubt; see the notes after the results.", "values": {"filled_shells": {"Pb 6s": {"electrons_per_atom": 1.9, "centre_eV": -6.97, "lower_mark_eV": -9.0, "upper_mark_eV": -2.2}, "Pb 6p": {"electrons_per_atom": 1.0, "centre_eV": -4.33, "lower_mark_eV": -6.4, "upper_mark_eV": -2.3}, "Cu 3d": {"electrons_per_atom": 9.8, "centre_eV": -0.79, "lower_mark_eV": -3.0, "upper_mark_eV": -0.2}, "O 2p": {"electrons_per_atom": 4.9, "centre_eV": -4.85, "lower_mark_eV": -8.6, "upper_mark_eV": -2.5}, "H 1s": {"electrons_per_atom": 0.3, "centre_eV": -7.2, "lower_mark_eV": -9.3, "upper_mark_eV": -6.0}, "Cl 3p": {"electrons_per_atom": 5.5, "centre_eV": -3.73, "lower_mark_eV": -5.3, "upper_mark_eV": -1.9}}, "shares_within_0.3_eV_of_the_valence_band_top_percent": {"Cu 3d": 76, "Cl 3p": 20, "O 2p": 1, "Pb 6p": 1, "the rest": 2}, "shares_within_0.3_eV_of_the_conduction_band_bottom_percent": {"Pb 6p": 72, "Cl 3p": 6, "O 2p": 2, "Cu 3d": 1, "the rest": 18}, "shares_of_the_highest_filled_state_percent": {"Cu 3d": 72, "Cl 3p": 25, "O 2p": 1, "Pb 6s": 1, "the rest": 1}, "shares_of_the_lowest_empty_state_percent": {"Pb 6p": 72, "Cl 3p": 5, "O 2p": 2, "the rest": 20}}, "structure": {"origin_choice": 2, "cell": {"a": 13.675, "c": 15.205}, "sites": [["Pb", "32g", 0.099, 0.1491, 0.4613], ["Cu", "16f", 0.3338, 0.5838, 0.125], ["O", "32g", 0.0705, 0.1796, 0.9432], ["H", "32g", 0.1138, 0.1382, 0.9775], ["Cl", "16e", 0.22, 0, 0.25], ["Cl", "32g", 0.0017, 0.0467, 0.1218]], "relaxed_in": "r²SCAN+rVV10", "starting_structure": "a measured one from the Crystallography Open Database"}, "ground_state": {"method": "r²SCAN+rVV10", "program": "our DFT code", "energy_above_hull_meV_per_atom": 13, "magnetic_order": "none"}, "notes_on_the_results": {"notes": ["The remaining notes are on the crystal's structure and ground state.", "The ground state's band edges weren't searched for again with spin–orbit coupling, so its gap with that may be too wide."]}, "run_times": {"this_property": ["Our DFT code, r²SCAN+rVV10 single point with density of states (80 atoms, 3×3×3 k-mesh, 6×6×6 k-mesh for the density of states): 6.5 min on 16 vCPUs (Intel Xeon)."]}}